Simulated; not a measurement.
{"formula": "YCu2GaAl", "space_group": "Imm2", "property": "Bader charges", "method": {"name": "r²SCAN, with Bader's analysis of the density", "program": "our DFT code", "known_error": "In our tests on over 100 crystals, our DFT code's and VASP's mean charges of an element differed by 0.01 e in the median, and by about 0.3 e at most, in perchlorates, where our DFT code's match a calculation with all the electrons."}, "notes": ["Sites are numbered by element in the order of the structure's list, and are given only where an element's atoms differ by 0.05 e or more.", "A Bader charge is not an oxidation state: in a salt it's usually smaller, and in an alloy it also counts how the atoms share the space.", "Our own script averages the atoms' charges, and gives any maximum of the density on a bond between two like atoms of a non-metal or metalloid to those atoms.", "Electrons between the atoms, as in an electride, count as an atom's unless the density has a maximum there."], "structure": {"cell": {"a": 3.979, "b": 4.047, "c": 10.56}, "sites": [["Y", "2a", 0, 0, 0], ["Cu", "2a", 0, 0, 0.3869], ["Cu", "2b", 0, 0.5, 0.2511], ["Ga", "2a", 0, 0, 0.6108], ["Al", "2b", 0, 0.5, 0.7568]], "relaxed_in": "r²SCAN", "starting_structure": "a calculated one from the Alexandria database"}, "values": {"mean_charges_e": {"Y": 1.72, "Cu": -0.9, "Ga": -1.19, "Al": 1.28}, "charges_of_unlike_sites_e": {"Cu1": -1.3, "Cu2": -0.51}, "mean_basin_volumes_Å3": {"Y": 15.8, "Cu": 18.3, "Ga": 22.1, "Al": 10.4}}, "ground_state": {"method": "r²SCAN", "program": "our DFT code", "energy_above_hull_meV_per_atom": 74, "magnetic_order": "none"}, "run_times": {"this_property": ["Our DFT code, r²SCAN single point with Bader charges (5 atoms, 1,125 k-points): 62 s on 4 vCPUs (Intel Xeon)."]}}